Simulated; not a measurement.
{"formula": "Zn6P5", "space_group": "R-3c", "property": "orbital make-up of the electronic states", "method": {"name": "r²SCAN, with Löwdin's projections of the states", "program": "our DFT code", "known_error": "In our tests on 61 crystals, our DFT code and VASP agreed within 0.05 eV on a centre and 1 point on a share nine times in ten, but another choice of orbitals often changes a share by 10 to 60% of itself, and typically moves a centre by 0.1 eV, or by 0.3 for an early metal's d and 0.7 for a metal's p."}, "notes": ["Our DFT code projects the states on free atoms' orbitals, made orthogonal by Löwdin's method, and our own script averages over energy, so counts and shares are approximate.", "A shell's centre is the mean energy of the middle 80% of its filled states, over all its element's atoms, and its marks are the means around their 10% and 90% points. Its count includes its share of the bonds, so a formally empty shell has one too.", "In our tests against measurement (in arXiv:1505.05245 and arXiv:2007.11150), r²SCAN put the d states of Zn and Cd 1.6 to 3.2 eV too high.", "Energies are from the Fermi level, and states are counted down to −17 eV. A shell may have gaps between its marks, so its centre is a mean and needn't be a level. Weight in a distant band can pull a mark far out, and the centre too.", "Densities of states are of both spins, and are converged to about 5%, except beside narrow peaks and in dips. Those at the Fermi level are averaged over about 0.1 eV, so beside a steep edge they take in its tail.", "The rest of the states lies in shells that aren't named, such as most elements' outer s, or in no orbital, as between the atoms. Most metals' empty p shells aren't projected on, so their neighbours' counts and shares take in part of that weight."], "structure": {"cell": {"a": 11.032, "c": 10.731}, "sites": [["Zn", "36f", 0.0771, 0.2359, 0.4096], ["P", "12c", 0, 0, 0.1494], ["P", "18e", 0.3454, 0, 0.25]], "relaxed_in": "r²SCAN", "starting_structure": "a guess, made by putting other elements into another crystal's structure, and relaxing or resizing it with learned potentials"}, "values": {"filled_shells": {"Zn 3d": {"electrons_per_atom": 10.0, "centre_eV": -6.89, "lower_mark_eV": -7.3, "upper_mark_eV": -6.3}, "P 3p": {"electrons_per_atom": 4.4, "centre_eV": -2.77, "lower_mark_eV": -6.7, "upper_mark_eV": -0.5}}, "states_at_the_fermi_level_per_eV_per_atom": 0.4, "mean_states_per_eV_per_atom_in_ranges_from_the_fermi_level": {"−1.5 to 0 eV": 0.53, "−0.3 to 0 eV": 0.53, "0 to 0.3 eV": 0.23, "0 to 1.5 eV": 0.061}, "shares_at_the_fermi_level_percent": {"P 3p": 83, "Zn 3d": 5, "the rest": 12}, "states_at_the_fermi_level_per_eV_per_atom_of_its_element": {"Zn 3d": 0.033, "P 3p": 0.74}}, "ground_state": {"method": "r²SCAN", "program": "our DFT code", "energy_above_hull_meV_per_atom": 98, "magnetic_order": "none"}, "notes_on_the_results": {"notes": ["Within 1.5 eV of the Fermi level the density of states, per eV and atom and averaged over about 0.1 eV, is highest (0.66) at −0.85 eV. Within 1.5 eV of the Fermi level it is lowest (0.000) at the upper end of that range.", "The remaining notes are on the crystal's structure and ground state.", "The ground state's Fermi level lies about 0.8 eV below a gap of about 1.3 eV, with 2 holes between them for every 22 atoms."]}, "run_times": {"this_property": ["Our DFT code, r²SCAN single point with density of states (22 atoms, 5×5×5 k-mesh, 9×9×9 k-mesh for the density of states): 78 s on 16 vCPUs (Intel Xeon)."]}}